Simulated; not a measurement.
{"formula": "RbCuH2", "space_group": "Fd-3m", "property": "spin–orbit splittings at the band edges", "method": {"name": "r²SCAN with spin–orbit coupling", "program": "dft", "known_error": "In our tests on 11 semiconductors with no atom heavier than tellurium, r²SCAN's split-off energies were typically 5% under the measured ones (in Carrier and Wei, arXiv:cond-mat/0403409), while its gaps are usually too narrow, and its spin splittings have had only one test against measurement (Sakano et al., arXiv:1205.3005)."}, "notes": ["The bands, and so the gap, were made self-consistent with spin–orbit coupling, with no atom moved.", "The crystal has an inversion, which with time reversal keeps every level twofold, so no band's spins are split.", "The remaining notes are on the crystal's structure and ground state.", "The gap in r²SCAN is typically 20 to 30% too narrow, by our tests."], "structure": {"origin_choice": 2, "cell": {"a": 7.762}, "sites": [["Rb", "8a", 0.125, 0.125, 0.125], ["Cu", "8b", 0.375, 0.375, 0.375], ["H", "16d", 0.5, 0.5, 0.5]], "relaxed_in": "r²SCAN", "starting_structure": "a calculated one, made by putting other elements into a structure from the Materials Project or the Crystallography Open Database and relaxing it with the learned potential PET-OMat"}, "values": {"r²SCAN_gap_without_the_coupling_eV": 2.37, "r²SCAN_gap_with_the_coupling_eV": 2.32, "valence_top_at": "Γ", "conduction_bottom_at": "Γ", "valence_split_off_energy_eV": 0.069, "valence_spin_splitting_meV": 0, "valence_spin_splitting_coefficient_α_eV_Å": 0, "conduction_spin_splitting_meV": 0, "conduction_spin_splitting_coefficient_α_eV_Å": 0}, "ground_state": {"method": "r²SCAN", "program": "dft", "energy_above_hull_meV_per_atom": 58, "magnetic_order": "none"}, "notes_on_the_results": {"notes": ["Without the coupling, the valence edge at Γ is a threefold level. With it, the edge there is twofold, counting spins, and a fourfold level lies 69 meV lower, which is the split-off energy. The coupling has the reverse of its sign in p orbitals, so papers often give this energy a minus sign.", "Without the coupling, the conduction edge isn't a threefold level that lies clear of the other bands, so it gets no split-off energy.", "The remaining notes are on the crystal's structure and ground state.", "The crystal's relaxation began in space group P4_12_12 with 16 atoms in the primitive cell, and ended within 0.03 Å of the higher symmetry of space group Fd-3m.", "The crystal lies 58 meV per atom above another structure of this formula, one built by analogy with a form of Rb₂LiCuH₄, in space group Fddd."]}, "run_times": {"this_property": ["r²SCAN+SOC single point with band energies (8 atoms, 5×5×5 k-mesh, with a search for the band edges over many further k-points): 7 s on 16 vCPUs (Intel Xeon)."]}}